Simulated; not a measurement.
{"series": "A molecule breaks one of a surface atom's bonds (the etchant: HCl; the surface: amorphous SiO₂ with 4.1 OH per nm²; the site: 1; the bond: to *O (a back bond); the atom's end groups: Cl₃; the atom's bonds to the solid: 1; the earlier steps: 2 × HCl)", "what_changes": "the proton's relay", "about": "These values are gathered from the members' own records, and the series may have further members that aren't given here. A pair of members is compared in the methods that have both. The methods disagree on it if two put it in opposite orders, each by more than any stated margin, and it's otherwise too close to tell if one is within that margin. Signs are counted likewise. A percentage is null where the mean size is within the margin. Agreement between methods doesn't show that they're right.", "quantities": [{"quantity": "the adsorption energy, in eV"}, {"quantity": "the reaction energy, in eV", "methods_and_checks": [{"for": ["H₂O"], "about": "Plane-wave PAW DFT on slabs in VASP 6.6.1, with no zero-point terms. A learned potential proposed the structures, r²SCAN+rVV10 converged them, and any other method is a single point on those. Where 17 saddles from the same search were set against experiments, mostly for small molecules on silicon and metals, r²SCAN+rVV10's energy from the gas was off by 0.38 eV on average (70% of their mean size), and too low in 16. Against seven measured activation energies of eliminations from silanes, halodisilanes and germanes in the gas, r²SCAN+rVV10 with zero-point terms was off by 0.18 eV on average (8%), and missed our mark on the changes between like reactions (0.28 eV off, or about 100% of their mean size). On those molecules ωB97M-V (7%) and CCSD(T) (5%) met our marks. The highest step of one atom's removal didn't predict the measured activation energies of eight whole etches of Si and SiO₂, and missed our mark. Three of those, all by halogens or their atoms, had a stage for which no path to a stable product was found, and the other five were off by 0.8 eV on average (about 80%). These checks, and any counts of repeated searches, are from calculations in our DFT code, another code. The quickest 26 of 28 steps that were searched afresh in both codes had the same sort of outcome, though in one a search found only a part of the path. Their r²SCAN+rVV10 barriers and other energies differed by a mean 0.018 eV (under 2%), and by at most 0.05 eV but for two reaction energies (0.13 and 0.28 eV), whose searches probably found different products. The other 2 weren't compared. RPBE has no dispersion term, so can put a state that dispersion binds, as it does a large adsorbed molecule, far too high. The methods' agreement is therefore also counted without it. A value “on a cluster” is a hybrid's on the slab, corrected to the named method on a cluster that is cut from it, and so isn't independent of that hybrid's. A relay comes back unchanged, so it can't change this energy. Any differences here only show which forms of the surface and the product each case's search found."}, {"for": ["none"], "about": "Plane-wave PAW DFT on slabs in VASP 6.6.1, with no zero-point terms. A learned potential proposed the structures, r²SCAN+rVV10 converged them, and any other method is a single point on those. Where 17 saddles from the same search were set against experiments, mostly for small molecules on silicon and metals, r²SCAN+rVV10's energy from the gas was off by 0.38 eV on average (70% of their mean size), and too low in 16. Against seven measured activation energies of eliminations from silanes, halodisilanes and germanes in the gas, r²SCAN+rVV10 with zero-point terms was off by 0.18 eV on average (8%), and missed our mark on the changes between like reactions (0.28 eV off, or about 100% of their mean size). On those molecules ωB97M-V (7%) and CCSD(T) (5%) met our marks. The highest step of one atom's removal didn't predict the measured activation energies of eight whole etches of Si and SiO₂, and missed our mark. Three of those, all by halogens or their atoms, had a stage for which no path to a stable product was found, and the other five were off by 0.8 eV on average (about 80%). These checks, and any counts of repeated searches, are from calculations in our DFT code, another code. The quickest 26 of 28 steps that were searched afresh in both codes had the same sort of outcome, though in one a search found only a part of the path. Their r²SCAN+rVV10 barriers and other energies differed by a mean 0.018 eV (under 2%), and by at most 0.05 eV but for two reaction energies (0.13 and 0.28 eV), whose searches probably found different products. The other 2 weren't compared. RPBE has no dispersion term, so can put a state that dispersion binds, as it does a large adsorbed molecule, far too high. The methods' agreement is therefore also counted without it. A relay comes back unchanged, so it can't change this energy. Any differences here only show which forms of the surface and the product each case's search found."}], "members": [{"member": "H₂O", "note": "Its own record lists a doubt. In its adsorbed complex a proton is shared or has passed to a base.", "r²SCAN+rVV10": 0.25, "CCSD(T) on a cluster": 0.4, "HSE06-D3(BJ)": 0.29, "rev-vdW-DF2": 0.2, "RPBE": -0.12, "ωB97M-V on a cluster": 0.35}, {"member": "none", "note": "Its own record lists a doubt.", "r²SCAN+rVV10": 0.25, "HSE06-D3(BJ)": 0.29, "rev-vdW-DF2": 0.19, "RPBE": -0.12}], "agreement": {"margin": 0.03, "all methods but CCSD(T) on a cluster and RPBE and ωB97M-V on a cluster": {"on_each_member's_sign": {"agree": 2, "disagree": 0}, "on_each_pair's_order": {"agree": 0, "disagree": 0, "too_close_to_tell": 1}}, "all methods": {"on_each_member's_sign": {"agree": 0, "disagree": 2}, "on_each_pair's_order": {"agree": 0, "disagree": 0, "too_close_to_tell": 1}}, "HSE06-D3(BJ) against r²SCAN+rVV10": {"on_each_member's_sign": {"agree": 2, "disagree": 0}, "on_each_pair's_order": {"agree": 0, "disagree": 0, "too_close_to_tell": 1}, "mean_difference": 0.04, "mean_absolute_difference_as_percent_of_the_mean_size": 16.0, "mean_absolute_difference_in_changes_between_members_as_percent_of_their_mean_size": null}, "rev-vdW-DF2 against r²SCAN+rVV10": {"on_each_member's_sign": {"agree": 2, "disagree": 0}, "on_each_pair's_order": {"agree": 0, "disagree": 0, "too_close_to_tell": 1}, "mean_difference": -0.055, "mean_absolute_difference_as_percent_of_the_mean_size": 22.0, "mean_absolute_difference_in_changes_between_members_as_percent_of_their_mean_size": null}, "RPBE against r²SCAN+rVV10": {"on_each_member's_sign": {"agree": 0, "disagree": 2}, "on_each_pair's_order": {"agree": 0, "disagree": 0, "too_close_to_tell": 1}, "mean_difference": -0.37, "mean_absolute_difference_as_percent_of_the_mean_size": 148.0, "mean_absolute_difference_in_changes_between_members_as_percent_of_their_mean_size": null}}}]}